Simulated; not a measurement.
{"formula": "CaEu2AsCl3", "space_group": "P4/mmm", "property": "Bader charges", "method": {"name": "r²SCAN+rVV10, with Bader's analysis of the density", "program": "our DFT code", "known_error": "In our tests on over 100 crystals, our DFT code's and VASP's mean charges of an element differed by 0.01 e in the median, and by about 0.3 e at most, in perchlorates, where our DFT code's match a calculation with all the electrons."}, "notes": ["A Bader charge is not an oxidation state: in a salt it's usually smaller, and in an alloy it also counts how the atoms share the space.", "Our own script averages the atoms' charges, and gives any maximum of the density on a bond between two like atoms of a non-metal or metalloid to those atoms.", "Electrons between the atoms, as in an electride, count as an atom's unless the density has a maximum there.", "The remaining notes are on the crystal's structure and ground state.", "r²SCAN can make the volume of a compound of divalent Eu 5% too small."], "caution": "The crystal's structure or ground state is in some doubt; see the notes after the results.", "values": {"mean_charges_e": {"Ca": 1.51, "Eu": 1.46, "As": -1.92, "Cl": -0.84}, "mean_basin_volumes_Å3": {"Ca": 14.6, "Eu": 20.5, "As": 39.7, "Cl": 34.3}}, "structure": {"cell": {"a": 5.888, "c": 5.803}, "sites": [["Ca", "1a", 0, 0, 0], ["Eu", "2e", 0, 0.5, 0.5], ["As", "1b", 0, 0, 0.5], ["Cl", "1d", 0.5, 0.5, 0.5], ["Cl", "2f", 0, 0.5, 0]], "relaxed_in": "r²SCAN+rVV10", "starting_structure": "a calculated one from the Open Quantum Materials Database"}, "ground_state": {"method": "r²SCAN+rVV10", "program": "our DFT code", "energy_above_hull_meV_per_atom": 28, "magnetic_order": "ferromagnetic", "kind_of_order_is_decided_in_this_method": false}, "notes_on_the_results": {"notes": ["The remaining notes are on the crystal's structure and ground state.", "The magnetic order is undecided, since the lowest states are too close to rank with confidence.", "r²SCAN puts europium's filled 4f states too high, which often closes a gap, and then makes its magnetic order unreliable. In that functional the crystal's electrons nearly fill whole bands, so the real one may well be a semiconductor.", "r²SCAN+rVV10 can choose the wrong magnetic order in a metal."]}, "run_times": {"this_property": ["Our DFT code, r²SCAN+rVV10 single point with Bader charges (7 atoms, 432 k-points, spin-polarised): 30 s on 16 vCPUs (Intel Xeon)."]}}